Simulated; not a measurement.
{"formula": "Ra2HfS4", "space_group": "I4/mmm", "property": "spin–orbit splittings at the band edges", "method": {"name": "r²SCAN with spin–orbit coupling", "program": "dft", "known_error": "In our tests on 11 semiconductors with no atom heavier than tellurium, r²SCAN's split-off energies were typically 5% under the measured ones (in Carrier and Wei, arXiv:cond-mat/0403409), while its gaps are usually too narrow, and its spin splittings have had only one test against measurement (Sakano et al., arXiv:1205.3005)."}, "notes": ["The bands, and so the gap, were made self-consistent with spin–orbit coupling, with no atom moved.", "The crystal has an inversion, which with time reversal keeps every level twofold, so no band's spins are split.", "Coordinates of k are in the reciprocal axes of the conventional cell.", "The remaining notes are on the crystal's structure and ground state.", "Rough estimates, from structures that learned potentials relaxed, put some other structures of this formula higher, and DFT didn't calculate them.", "Nearly all the compounds of Ra from which the hull is built are copies of like elements' compounds, so a missing competing phase is likelier than usual.", "The gap in r²SCAN+rVV10 is typically 20 to 30% too narrow, by our tests."], "structure": {"cell": {"a": 4.964, "c": 16.128}, "sites": [["Ra", "4e", 0, 0, 0.3573], ["Hf", "2a", 0, 0, 0], ["S", "4c", 0, 0.5, 0], ["S", "4e", 0, 0, 0.1592]], "relaxed_in": "r²SCAN+rVV10", "starting_structure": "a guess, made by putting other elements into another crystal's structure, with its cell estimated from like compounds, by learned potentials and a fit to DFT's volumes"}, "values": {"r²SCAN_gap_without_the_coupling_eV": 1.29, "r²SCAN_gap_with_the_coupling_eV": 1.26, "valence_top_at": "near k = (0.17, 0, 0)", "conduction_bottom_at": "Γ", "valence_spin_splitting_meV": 0, "valence_spin_splitting_coefficient_α_eV_Å": 0, "conduction_spin_splitting_meV": 0, "conduction_spin_splitting_coefficient_α_eV_Å": 0}, "ground_state": {"method": "r²SCAN+rVV10", "program": "dft", "energy_above_hull_meV_per_atom": 0, "magnetic_order": "none"}, "notes_on_the_results": {"notes": ["Without the coupling, neither edge is a threefold level that lies clear of the other bands, so no split-off energy is given."]}, "run_times": {"this_property": ["r²SCAN single point, 2 runs (7 atoms): 6 s (243 k-points) and 8 s (75 k-points) on 4 vCPUs.", "r²SCAN single point with band energies, 2 runs (7 atoms, 75 k-points): 17 s (bands at 14 k-points) and 25 s (bands at 39 k-points) on 4 vCPUs (Intel Xeon).", "r²SCAN+SOC single point with band energies (7 atoms, 75 k-points, with a search for the band edges over many further k-points): 45 s on 16 vCPUs (AMD EPYC).", "Together these used 16 vCPU-minutes."]}}